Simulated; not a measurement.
{"formula": "RbPaCl5", "space_group": "C2/c", "property": "electric field gradients and quadrupole couplings", "method": {"name": "r²SCAN+rVV10", "program": "dft", "known_error": "In our tests on 74 crystals, none a known magnet or with a U, 83 quadrupole couplings lay typically 10% from the measured ones, but small ones can be far off, and in four salts with nearly degenerate d orbitals Fe's Mössbauer splittings were mostly 1.6 to 3 times too large."}, "notes": ["The gradients are for atoms at rest. Vzz is the tensor's principal value of largest size. A coupling is the size of eQVzz/h, for the isotope's tabulated quadrupole moment Q (Stone, IAEA, INDC(NDS)-0833, 2021). A site's number counts its element's sites in the structure's order.", "Spin–orbit coupling is left out, which can move the gradients at and beside Pa. In our tests it moved some heavy elements' by next to nothing, and Bi's in Bi₂Se₃ by over half.", "The gradients are those of the magnetic state, whose order, uneven filling of the orbitals or slight distortion can give a site a gradient or an asymmetry that the structure's symmetry forbids. Where it makes a site's atoms differ, the largest is given. An NQR line leaves out the hyperfine field of that order, which would split it.", "The remaining notes are on the crystal's structure and ground state.", "Few compounds of Pa have been made, so a missing competing phase is likelier than usual.", "A partly filled 5f shell has several states in r²SCAN, and a calculation can end in one that is up to 0.1 eV per atom above the lowest, with another gap and another ranking of the magnetic orders.", "r²SCAN puts the filled 5f levels of protactinium too high and the empty ones too low, so the real gap may be much wider than r²SCAN's, as it was by 1.5 to 2 eV in our tests of three dioxides.", "With spin–orbit coupling a gap in r²SCAN+rVV10 is usually too narrow, so it needn't be nearer the real one than the gap without.", "r²SCAN+rVV10 can choose the wrong magnetic order, or give one to a crystal that really has none."], "caution": "Some of these results are doubtful; see the notes after them.", "structure": {"cell": {"a": 11.662, "b": 7.451, "c": 11.1, "beta": 114.2}, "sites": [["Rb", "4e", 0, 0.5025, 0.25], ["Pa", "4a", 0, 0, 0], ["Cl", "4e", 0, 0.0364, 0.25], ["Cl", "8f", 0.1185, 0.3064, 1.0396], ["Cl", "8f", 0.2055, 0.1783, 0.6205]], "relaxed_in": "r²SCAN+rVV10", "starting_structure": "a calculated one from the Alexandria database"}, "values": {"sites": {"Rb": {"Vzz_1e21_V_per_m2": -2.41, "asymmetry": 0.84, "isotope": "87Rb", "quadrupole_coupling_size_MHz": 7.78, "highest_NQR_line_MHz": 4.33}, "Pa": {"Vzz_1e21_V_per_m2": null}, "Cl1": {"Vzz_1e21_V_per_m2": 8.08, "asymmetry": 0.45, "Vzz_axis": "along c (towards a neighbouring Pa)", "isotope": "35Cl", "quadrupole_coupling_size_MHz": 16.0, "highest_NQR_line_MHz": 8.24}, "Cl2": {"Vzz_1e21_V_per_m2": -2.81, "asymmetry": 0.66, "Vzz_axis": "at 86° to its shortest bond (to Pa)", "isotope": "35Cl", "quadrupole_coupling_size_MHz": 5.55, "highest_NQR_line_MHz": 2.97}, "Cl3": {"Vzz_1e21_V_per_m2": 2.26, "asymmetry": 0.53, "Vzz_axis": "towards a neighbouring Pa", "isotope": "35Cl", "quadrupole_coupling_size_MHz": 4.46, "highest_NQR_line_MHz": 2.33}}}, "ground_state": {"method": "r²SCAN+rVV10", "program": "dft", "energy_above_hull_meV_per_atom": 59, "magnetic_order": "antiferromagnetic", "kind_of_order_is_decided_in_this_method": false}, "notes_on_the_results": {"notes": ["In 10²¹ V/m², Vzz comes out as +46.4 (asymmetry 0.30) at Pa. That isn't given as a value, since the f shell may be partly filled, and this calculation can't be relied on for which of its orbitals are filled.", "By Löwdin's projections, Cl1's p orbital along the axis of Vzz holds 1.69 electrons, and the two across it 1.85 each on average; Cl2's p orbital along the axis of Vzz holds 1.85 electrons, and the two across it 1.79 each on average; Cl3's p orbital along the axis of Vzz holds 1.74 electrons, and the two across it 1.82 each on average. These counts move charge from anions to cations, so they compare only between sites with like neighbours, and to about 0.03 electron. In our tests an imbalance of under 0.2 electron followed the gradient poorly.", "Where the asymmetry is near 1, Vzz's sign and axis say little.", "The remaining notes are on the crystal's structure and ground state.", "The crystal's relaxation moved far from the starting structure.", "The ground state's moments on protactinium are the spins alone, without the orbital moments that spin–orbit coupling brings. The real moments on protactinium, and their order, may be quite different, or they may vanish.", "The magnetic order is undecided, since the lowest states are too close to rank with confidence.", "The gap depends on the order: in r²SCAN+rVV10 and on the same k-points, another state, with a net moment of 1.0 μB per formula unit, has a gap that is 0.14 eV narrower."]}, "run_times": {"this_property": ["r²SCAN+rVV10 single point with electric field gradients (14 atoms, 96 k-points, spin-polarised): 86 s on 16 vCPUs (Intel Xeon).", "r²SCAN+rVV10 single point (14 atoms, 96 k-points, spin-polarised): 1.8 min on 16 vCPUs (Intel Xeon).", "Together these used 52 vCPU-minutes."]}}